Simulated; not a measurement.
{"formula": "La2Pd4Al3Sn", "space_group": "P-4m2", "property": "orbital make-up of the electronic states", "method": {"name": "r²SCAN, with Löwdin's projections of the states", "program": "our DFT code", "known_error": "In our tests on 61 crystals, our DFT code and VASP agreed within 0.05 eV on a centre and 1 point on a share nine times in ten, but another choice of orbitals often changes a share by 10 to 60% of itself, and typically moves a centre by 0.1 eV, or by 0.3 for an early metal's d and 0.7 for a metal's p."}, "notes": ["Our DFT code projects the states on free atoms' orbitals, made orthogonal by Löwdin's method, and our own script averages over energy, so counts and shares are approximate.", "A shell's centre is the mean energy of the middle 80% of its filled states, over all its element's atoms, and its marks are the means around their 10% and 90% points. Its count includes its share of the bonds, so a formally empty shell has one too.", "Energies are from the Fermi level, and states are counted down to −12 eV, or −17 for La 5d, Al 3p, Sn 5s and Sn 5p. A shell may have gaps between its marks, so its centre is a mean and needn't be a level. Weight in a distant band can pull a mark far out, and the centre too.", "Densities of states are of both spins, and are converged to about 5%, except beside narrow peaks and in dips. Those at the Fermi level are averaged over about 0.1 eV, so beside a steep edge they take in its tail.", "The rest of the states lies in shells that aren't named, such as most elements' outer s, or in no orbital, as between the atoms. Most metals' empty p shells aren't projected on, so their neighbours' counts and shares take in part of that weight.", "The d shell of La is wide enough to take in part of the neighbours' states, so its weight in the filled states and at the Fermi level can be too high.", "The f shell of La is empty in the free atom, so its count is mixed in from other states, and its weight in the filled states and at the Fermi level depends much on the projection.", "These states are calculated without spin–orbit coupling, which would split Sn 5p."], "structure": {"cell": {"a": 4.479, "c": 10.191}, "sites": [["La", "2g", 0, 0.5, 0.2438], ["Pd", "1a", 0, 0, 0], ["Pd", "1b", 0.5, 0.5, 0], ["Pd", "2g", 0, 0.5, 0.6407], ["Al", "1c", 0.5, 0.5, 0.5], ["Al", "2g", 0, 0.5, 0.8851], ["Sn", "1d", 0, 0, 0.5]], "relaxed_in": "r²SCAN", "starting_structure": "a calculated one from the Alexandria database"}, "values": {"filled_shells": {"La 5d": {"electrons_per_atom": 2.0, "centre_eV": -2.39, "lower_mark_eV": -6.0, "upper_mark_eV": -0.3}, "La 4f": {"electrons_per_atom": 0.2, "centre_eV": -1.91, "lower_mark_eV": -4.6, "upper_mark_eV": -0.2}, "Pd 4d": {"electrons_per_atom": 9.3, "centre_eV": -3.6, "lower_mark_eV": -4.8, "upper_mark_eV": -2.4}, "Al 3p": {"electrons_per_atom": 2.0, "centre_eV": -2.65, "lower_mark_eV": -5.5, "upper_mark_eV": -0.4}, "Sn 5s": {"electrons_per_atom": 1.3, "centre_eV": -7.83, "lower_mark_eV": -9.3, "upper_mark_eV": -2.4}, "Sn 5p": {"electrons_per_atom": 2.7, "centre_eV": -3.03, "lower_mark_eV": -6.0, "upper_mark_eV": -0.5}}, "states_at_the_fermi_level_per_eV_per_atom": 0.6, "mean_states_per_eV_per_atom_in_ranges_from_the_fermi_level": {"−1.5 to 0 eV": 0.52, "−0.3 to 0 eV": 0.51, "0 to 0.3 eV": 0.6, "0 to 1.5 eV": 0.52}, "shares_at_the_fermi_level_percent": {"Al 3p": 35, "La 5d": 30, "Pd 4d": 14, "Sn 5p": 6, "La 4f": 3, "the rest": 11}, "states_at_the_fermi_level_per_eV_per_atom_of_its_element": {"La 5d": 0.92, "La 4f": 0.089, "Pd 4d": 0.21, "Al 3p": 0.71, "Sn 5s": 0.022, "Sn 5p": 0.36}}, "ground_state": {"method": "r²SCAN", "program": "our DFT code", "energy_above_hull_meV_per_atom": 44, "magnetic_order": "none"}, "notes_on_the_results": {"notes": ["Within 1.5 eV of the Fermi level the density of states, per eV and atom and averaged over about 0.1 eV, is highest (0.62) at +0.45 eV. Within 1.5 eV of the Fermi level it is lowest (0.36) at −1.35 eV."]}, "run_times": {"this_property": ["Our DFT code, r²SCAN single point with density of states (10 atoms, 256 k-points, 1,575-point k-mesh for the density of states): 36 s on 16 vCPUs (AMD EPYC)."]}}